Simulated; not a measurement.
{"material": "amorphous La₀.₇Ga₀.₃O₁.₅ on GaN", "family": "amorphous insulators on GaN and silicon carbide", "design": {"channel": "GaN", "host": "La", "guest": "Ga", "share": 0.3, "nitrogen": 0}, "what": "one cell of amorphous La₀.₇Ga₀.₃O₁.₅", "formula": "Ga12La28O60", "method": "Quenched from the melt with the learned potential PET-MAD, which also gave the vibrations, and relaxed with its cell in r²SCAN (our DFT code). The gap with vibrations is from one snapshot, so its difference from the gap at rest is noisy. A gap is at Γ. It passes over one filled level for every 20 anions, and up to as many empty ones that are spread over fewer than ten atoms. The optical permittivity is from r²SCAN in VASP.", "check_against_measurements": {"summary": "Barriers for holes were compared with 18 photoemission values from three groups, mostly of simple oxides on GaN. A change of insulator within one group's values was 0.63 eV off, against 1.03 eV for predicting no change, but among the metal oxides alone it was hardly better than predicting no change. Barriers for electrons failed the same check (1.6 eV off, no better than no change), and oxynitrides, the interface's own dipole and the other properties are unchecked.", "properties": {"barrier for holes": {"bar": "missed, with an error in a change of 0.63 eV, where 0.5 was allowed and predicting no change gives 1.03", "least_change_taken_as_resolved": "0.65 eV"}}, "failed": {"barrier for electrons": "an error in a change of 1.63 eV, against a bar of 0.50 and 1.60 for predicting no change"}}, "known_limit": "Against 12 measured cases on GaN and SiC, ten of this method's conduction edges were within about 0.8 eV, as often high as low. MgO's was about 3 eV too low, and that of an oxide of Al and Ti 1.5 eV too high. So a change in the barrier for electrons between insulators was no better than predicting none.", "caveats": ["By our own rule, a cell is partly crystallised if its cations' strongest Bragg peak is over half a perfect crystal's. Glassy ones have 0.15 to 0.4 of it, and some lie between.", "The hybrid's gaps of these glasses can miss those of real films by about 2 eV either way. Silica's is 9.9 eV against a measured 8.9 (Afanas'ev and Stesmans, 2000), and MgO's barriers on GaN are 2.3 eV for holes and 0.1 for electrons, against a measured 1.2 and 2.8 (Supardan and colleagues, 2019)."], "quench_ps": 13.8, "partly_crystallised": false, "density_g_cm3": 5.737, "optical_permittivity_zz": 3.96, "gap_ev": {"r2scan": 3.84, "hse06": 4.854, "dielectric_dependent_pbe0": 5.611, "dielectric_dependent_pbe0_with_vibrations": 5.513}, "cations": {"Ga": {"anions_around": 4.083, "median_bond_angstrom": 1.857}, "La": {"anions_around": 6.5, "median_bond_angstrom": 2.482}}, "largest_force_left_ev_angstrom": 0.038, "structure_from_learned_potential": {"lattice_angstrom": [[11.846, 0.0, 0.0], [0.0, 11.846, 0.0], [0.0, 0.0, 11.846]], "sites_fractional": [["Ga", 0.9403, 0.8518, 0.2791], ["Ga", 0.1815, 0.2011, 0.3025], ["Ga", 0.9079, 0.805, 0.726], ["La", 0.1317, 0.6382, 0.7313], ["La", 0.8113, 0.5894, 0.1904], ["O", 0.9262, 0.9249, 0.4155], ["O", 0.6789, 0.0989, 0.8212], ["La", 0.6733, 0.0845, 0.0227], ["O", 0.926, 0.6537, 0.6737], ["O", 0.5888, 0.7396, 0.1843], ["O", 0.6891, 0.2071, 0.3619], ["O", 0.6035, 0.4778, 0.8393], ["O", 0.9454, 0.4034, 0.5759], ["Ga", 0.3809, 0.0702, 0.8488], ["O", 0.0038, 0.7224, 0.3333], ["O", 0.2518, 0.7931, 0.3501], ["O", 0.4983, 0.7088, 0.4827], ["O", 0.4686, 0.4285, 0.4292], ["La", 0.0203, 0.1448, 0.0641], ["O", 0.6784, 0.9436, 0.3376], ["La", 0.1374, 0.6227, 0.2309], ["O", 0.7194, 0.5558, 0.5841], ["Ga", 0.4552, 0.3114, 0.5343], ["O", 0.582, 0.3405, 0.6192], ["La", 0.2665, 0.1328, 0.5539], ["O", 0.0368, 0.8644, 0.6751], ["La", 0.7497, 0.6223, 0.769], ["La", 0.3908, 0.8167, 0.6344], ["O", 0.8927, 0.2013, 0.4973], ["O", 0.766, 0.449, 0.3331], ["O", 0.3176, 0.6172, 0.6434], ["O", 0.2004, 0.0596, 0.3781], ["O", 0.2053, 0.1338, 0.1506], ["La", 0.4241, 0.7132, 0.3117], ["O", 0.4834, 0.1233, 0.951], ["La", 0.1051, 0.8488, 0.484], ["La", 0.6753, 0.8086, 0.512], ["La", 0.4626, 0.5235, 0.9897], ["O", 0.0962, 0.4519, 0.7747], ["O", 0.3879, 0.1724, 0.7288], ["La", 0.1468, 0.9737, 0.7987], ["O", 0.3945, 0.9244, 0.8041], ["O", 0.4319, 0.9112, 0.2014], ["O", 0.8212, 0.1473, 0.1453], ["O", 0.5505, 0.1695, 0.1687], ["La", 0.5143, 0.5508, 0.6187], ["La", 0.6954, 0.3202, 0.1887], ["La", 0.9837, 0.822, 0.0187], ["O", 0.1094, 0.6419, 0.5326], ["O", 0.0327, 0.4861, 0.3528], ["La", 0.534, 0.0795, 0.336], ["O", 0.8725, 0.7608, 0.8717], ["O", 0.4418, 0.171, 0.4784], ["Ga", 0.703, 0.816, 0.2542], ["O", 0.6058, 0.9002, 0.989], ["O", 0.132, 0.4263, 0.1472], ["O", 0.3281, 0.362, 0.6142], ["O", 0.8925, 0.4038, 0.1363], ["O", 0.8495, 0.4586, 0.8667], ["La", 0.7438, 0.351, 0.4939], ["La", 0.2225, 0.4845, 0.4927], ["La", 0.2302, 0.9438, 0.2114], ["O", 0.0091, 0.9984, 0.9332], ["O", 0.5666, 0.7109, 0.7196], ["O", 0.0223, 0.9529, 0.1894], ["O", 0.2425, 0.1223, 0.9025], ["Ga", 0.2575, 0.7216, 0.9811], ["La", 0.043, 0.4753, 0.9858], ["La", 0.6127, 0.9202, 0.7841], ["La", 0.9445, 0.3156, 0.761], ["O", 0.0254, 0.2281, 0.2679], ["O", 0.3954, 0.3521, 0.9187], ["O", 0.3083, 0.5447, 0.3152], ["O", 0.6769, 0.5156, 0.0669], ["O", 0.6787, 0.2874, 0.9792], ["O", 0.0448, 0.2805, 0.9198], ["O", 0.468, 0.4159, 0.156], ["O", 0.1691, 0.7897, 0.8699], ["O", 0.3215, 0.2763, 0.2826], ["La", 0.5591, 0.2595, 0.8065], ["Ga", 0.0106, 0.3819, 0.2385], ["Ga", 0.3936, 0.413, 0.2913], ["La", 0.8618, 0.0967, 0.3365], ["O", 0.4097, 0.7248, 0.0253], ["O", 0.2435, 0.5699, 0.9509], ["O", 0.1576, 0.2871, 0.4478], ["O", 0.8314, 0.8218, 0.1666], ["O", 0.1809, 0.7788, 0.105], ["O", 0.7679, 0.8436, 0.6777], ["Ga", 0.5064, 0.8345, 0.0835], ["Ga", 0.0251, 0.2737, 0.5255], ["O", 0.0944, 0.215, 0.6634], ["Ga", 0.7181, 0.4317, 0.944], ["La", 0.2416, 0.3105, 0.8006], ["La", 0.3748, 0.2294, 0.0828], ["La", 0.9142, 0.5887, 0.4827], ["O", 0.7587, 0.7087, 0.357], ["O", 0.2381, 0.9436, 0.6044], ["O", 0.5444, 0.9262, 0.5907], ["O", 0.9834, 0.6306, 0.0943]]}, "structure_after_r2scan": {"lattice_angstrom": [[11.199, 0.321, -0.14], [0.321, 12.199, 0.321], [-0.14, 0.321, 12.067]], "sites_fractional": [["Ga", 0.9463, 0.8631, 0.2688], ["Ga", 0.2065, 0.1757, 0.3172], ["Ga", 0.8842, 0.8299, 0.6805], ["La", 0.1249, 0.6509, 0.7307], ["La", 0.7941, 0.5973, 0.1844], ["O", 0.9599, 0.9319, 0.3996], ["O", 0.7013, 0.1422, 0.8311], ["La", 0.6748, 0.09, 0.0334], ["O", 0.8274, 0.7182, 0.5951], ["O", 0.5775, 0.7493, 0.1709], ["O", 0.6995, 0.2088, 0.3546], ["O", 0.5901, 0.4899, 0.8343], ["O", 0.0683, 0.3485, 0.6274], ["Ga", 0.3575, 0.0962, 0.8669], ["O", 0.9999, 0.722, 0.3154], ["O", 0.2772, 0.7541, 0.3162], ["O", 0.4943, 0.6721, 0.497], ["O", 0.5042, 0.3945, 0.4156], ["La", 0.0293, 0.1414, 0.0503], ["O", 0.6239, 0.9315, 0.3496], ["La", 0.1449, 0.6198, 0.2136], ["O", 0.8132, 0.4836, 0.6181], ["Ga", 0.4571, 0.3111, 0.5439], ["O", 0.588, 0.3491, 0.6316], ["La", 0.3274, 0.0566, 0.5804], ["O", 0.0372, 0.8468, 0.6492], ["La", 0.7657, 0.6219, 0.7598], ["La", 0.3987, 0.7992, 0.7471], ["O", 0.9061, 0.2157, 0.5069], ["O", 0.7579, 0.4693, 0.3405], ["O", 0.334, 0.6174, 0.7408], ["O", 0.2743, 0.0363, 0.3791], ["O", 0.2117, 0.127, 0.1635], ["La", 0.4552, 0.6509, 0.3249], ["O", 0.4843, 0.1346, 0.9494], ["La", 0.1355, 0.8156, 0.4733], ["La", 0.6358, 0.8173, 0.53], ["La", 0.4375, 0.5251, 0.986], ["O", 0.0794, 0.4841, 0.799], ["O", 0.3873, 0.1847, 0.737], ["La", 0.1147, 0.9682, 0.7786], ["O", 0.3316, 0.9693, 0.8062], ["O", 0.4211, 0.9414, 0.1182], ["O", 0.8272, 0.1548, 0.1455], ["O", 0.5541, 0.1767, 0.1637], ["La", 0.4885, 0.5417, 0.6473], ["La", 0.6893, 0.327, 0.1855], ["La", 0.9607, 0.8289, 0.0117], ["O", 0.1002, 0.6252, 0.5364], ["O", 0.0277, 0.4809, 0.3416], ["La", 0.5199, 0.1053, 0.3371], ["O", 0.8958, 0.7573, 0.8233], ["O", 0.4744, 0.1703, 0.5091], ["Ga", 0.6786, 0.8245, 0.2612], ["O", 0.623, 0.9054, 0.9559], ["O", 0.1435, 0.4021, 0.1453], ["O", 0.3412, 0.3975, 0.6116], ["O", 0.885, 0.4104, 0.1435], ["O", 0.842, 0.4732, 0.8813], ["La", 0.7284, 0.3453, 0.4837], ["La", 0.1795, 0.4475, 0.4846], ["La", 0.2475, 0.9318, 0.2042], ["O", 0.9939, 0.9977, 0.9293], ["O", 0.5889, 0.7099, 0.7053], ["O", 0.0226, 0.9574, 0.1716], ["O", 0.2242, 0.1588, 0.9271], ["Ga", 0.2534, 0.735, 0.9836], ["La", 0.0341, 0.4715, 0.9901], ["La", 0.6273, 0.9889, 0.7715], ["La", 0.9094, 0.3457, 0.7497], ["O", 0.0383, 0.2236, 0.2781], ["O", 0.3683, 0.3661, 0.9135], ["O", 0.302, 0.5143, 0.3282], ["O", 0.6591, 0.5301, 0.063], ["O", 0.6638, 0.3068, 0.9898], ["O", 0.0181, 0.2891, 0.9049], ["O", 0.4633, 0.4173, 0.1579], ["O", 0.1783, 0.7867, 0.8541], ["O", 0.3474, 0.2525, 0.2868], ["La", 0.5496, 0.2825, 0.8179], ["Ga", 0.0178, 0.3729, 0.2376], ["Ga", 0.3974, 0.3924, 0.294], ["La", 0.8856, 0.1103, 0.3388], ["O", 0.4189, 0.7434, 0.9682], ["O", 0.238, 0.5874, 0.0204], ["O", 0.1867, 0.2433, 0.4574], ["O", 0.8114, 0.8476, 0.1756], ["O", 0.163, 0.7938, 0.0911], ["O", 0.7618, 0.9291, 0.6529], ["Ga", 0.5128, 0.8405, 0.0475], ["Ga", 0.062, 0.2183, 0.5517], ["O", 0.1322, 0.1221, 0.6602], ["Ga", 0.7041, 0.4456, 0.9495], ["La", 0.2162, 0.3116, 0.7853], ["La", 0.3593, 0.238, 0.0808], ["La", 0.8869, 0.6001, 0.4576], ["O", 0.7245, 0.7072, 0.3608], ["O", 0.2626, 0.8688, 0.6071], ["O", 0.5042, 0.9358, 0.6238], ["O", 0.9641, 0.6367, 0.0834]]}, "run_times": ["r²SCAN and HSE06 on the channel's crystal in our DFT code (4 atoms): 11 s on 16 vCPUs (Intel Xeon).", "melt, quench and vibrations of the glass with PET-MAD, 6 runs (100 atoms): 1,603 to 2,159 s each on 4 vCPUs (AMD EPYC).", "r²SCAN relaxation of the glass in our DFT code, 6 runs (100 atoms): 119 to 457 s each on 16 vCPUs (AMD EPYC, Intel Xeon).", "levels of the glass in our DFT code, once with HSE06 and twice with dielectric-dependent PBE0, 6 runs (100 atoms): 349 to 1,596 s each on 16 vCPUs (AMD EPYC, Intel Xeon).", "melt and quench of the insulator on the channel with PET-MAD, 10 runs (277 atoms): 1,409 to 2,857 s each on 16 vCPUs (AMD EPYC).", "r²SCAN relaxation of the stack in our DFT code, 10 runs (367 atoms): 384 to 1,024 s each on 16 vCPUs (AMD EPYC, Intel Xeon)."]}